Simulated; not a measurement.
{"formula": "Ag3Br4", "space_group": "I4_1/amd", "property": "band gap", "method": {"name": "HSE06, without phonons or spin–orbit coupling", "program": "dft", "known_error": "In our tests HSE06 closed several narrow gaps, of up to 0.3 eV, and an optical one of 0.75 eV. A zero can also be false where the real crystal has a lower symmetry."}, "notes": ["The calculation keeps the crystal's symmetry, so it could miss a gap that needs orbitals or charges to order, or atoms to pair."], "caution": "The crystal's structure or ground state is in some doubt; see the notes after the results.", "values": {"band_gap_eV": 0.0}, "structure": {"origin_choice": 2, "cell": {"a": 7.735, "c": 12.714}, "sites": [["Ag", "4a", 0, 0.75, 0.125], ["Ag", "8d", 0, 0, 0.5], ["Br", "16h", 0, 0.0069, 0.2608]], "relaxed_in": "r²SCAN+rVV10", "starting_structure": "a calculated one from the Open Quantum Materials Database"}, "ground_state": {"method": "r²SCAN+rVV10", "program": "dft", "energy_above_hull_meV_per_atom": 32, "band_gap_eV": 0.0, "magnetic_order": "none"}, "notes_on_the_results": {"notes": ["The remaining notes are on the crystal's structure and ground state.", "The crystal's relaxation began in space group Imma with 14 atoms in the primitive cell, and ended within 0.03 Å of the higher symmetry of space group I4_1/amd.", "The crystal lies 32 meV per atom above another structure of this formula, one built by analogy with a form of Ag₃Br₂F₂, in space group C2/m.", "By the formula's charges, there are holes on its Ag or its anions, which r²SCAN+rVV10 may spread too far. So the real crystal may have moments or a gap, as most other salts with such holes do in our calculations."]}, "run_times": {"this_property": ["HSE06 single point with band energies (14 atoms, 48 k-points, bands at 5 k-points): 33 s on 16 vCPUs (AMD EPYC).", "HSE06 single point (14 atoms, 48 k-points): 29 s on 16 vCPUs (AMD EPYC).", "Together these used 17 vCPU-minutes."]}}